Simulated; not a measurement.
{"formula": "Sr2NCl", "space_group": "R-3m", "property": "relaxed structure and formation energy", "method": {"name": "r²SCAN", "program": "dft", "known_error": "On compounds other than oxides and halides in our tests, it missed measured formation enthalpies by 0.06 eV per atom and volumes by 1.6% on average. Its competing phases and elements may have used any of our builds. Put on one zero, their energies agreed within 0.13 meV per atom in nine of ten, but about one magnetic run in fifty ended in another state."}, "notes": ["A learned potential took the relaxation's first steps, and DFT finished it. No distortion of lower symmetry was looked for, except any that an order of spins or orbitals brings, so the crystal may be unstable against one.", "The hull is built from a list of measured and predicted phases of these elements, in the same method. Most of those were relaxed by a learned potential and then loosely by DFT, which in a few left the potential's cell as it was.", "The formation energy is relative to fcc Sr (ferromagnetic in r²SCAN, unlike the real metal; the moments lower that metal by about 8 meV per Sr atom), N₂ molecules and Cl₂ molecules.", "Our list of phases has no other structure of this formula, so none was compared.", "The gap in r²SCAN is typically 20 to 30% too narrow, by our tests."], "values": {"formation_energy_eV_per_atom": -1.68, "energy_above_hull_meV_per_atom": 0, "cohesive_energy_eV_per_atom": 4.1, "band_gap_eV": 2.21, "gap_is_direct": true, "least_direct_gap_eV": 2.21, "density_g_per_cm3": 4.05, "volume_Å3_per_atom": 23.03, "magnetic_order": "none", "dimensions_of_bonding": 3, "is_polar": false, "nearest_neighbours_Å": {"Sr–N": 2.61, "Sr–Cl": 3.13}, "neighbours": {"Sr": "3 N at 2.61 Å and 3 Cl at 3.13 Å [SrN₃Cl₃ octahedron, angles 77 to 96°]", "N": "6 Sr at 2.61 Å", "Cl": "6 Sr at 3.13 Å"}, "shortest_distances_of_other_pairs_Å": {"Sr–Sr": 3.5}, "lowest_mixture_of_other_formulas": [{"formula": "Sr6N3Cl2", "space_group": "C2/m", "share_of_atoms": 0.75, "formation_energy_eV_per_atom": -1.386, "structure_is_from": "Alexandria"}, {"formula": "SrCl2", "space_group": "Fm-3m", "share_of_atoms": 0.136, "formation_energy_eV_per_atom": -2.853, "structure_is_from": "the Materials Project"}, {"formula": "Sr2N2Cl", "space_group": "C2/c", "share_of_atoms": 0.114, "formation_energy_eV_per_atom": -1.379, "structure_is_from": "Alexandria"}], "energy_above_that_mixture_meV_per_atom": -95}, "measured": ["Measured at an unlisted temperature: a = 3.889 Å and c = 20.898 Å (Journal of Solid State Chemistry 179, 130, 2006; COD 1528370). The relaxed volume is 1.0% larger. In the measured cell, the relaxed fractional coordinates put every atom within 0.02 Å of its measured place.", "Measured: volume 22.81 Å³/atom (diffraction)."], "structure": {"cell": {"a": 3.889, "c": 21.106}, "sites": [["Sr", "6c", 0, 0, 0.2698], ["N", "3a", 0, 0, 0], ["Cl", "3b", 0, 0, 0.5]], "relaxed_in": "r²SCAN", "before_relaxation": {"source": "a measured one from the Crystallography Open Database", "space_group": "R-3m", "cell": {"a": 3.889, "c": 20.898}, "sites": [["Sr", "6c", 0, 0, 0.2692], ["N", "3a", 0, 0, 0], ["Cl", "3b", 0, 0, 0.5]]}}, "notes_on_the_results": {"notes": ["Through its 3 N and 3 Cl, Sr shares edges with 12 Sr, and corners with 6 Sr (Sr–N/Cl–Sr 180°).", "The relaxed crystal is itself among the listed phases, one from the Materials Project, and the Materials Project or the COD lists a sample in its space group.", "No moments survive from a start with parallel spins.", "The band gap is direct, at the zone-boundary point k = (0, 0.5, 1). Here k is in the reciprocal axes of the conventional cell."]}, "run_times": {"relaxation_and_ground_state": ["r²SCAN single point, 2 runs (4 atoms): 6 s (108 k-points, spin-polarised) and 7 s (500 k-points) on 4 vCPUs (AMD EPYC).", "r²SCAN relaxation (4 atoms, 108 k-points, 4 steps): 6 s on 4 vCPUs (AMD EPYC).", "r²SCAN single point with band energies, 3 runs (4 atoms, 108 k-points): from 3 s (bands at 80 k-points) to 5 s (bands at 37 k-points) on 4 vCPUs (AMD EPYC), summing to 11 s.", "Together these used 2.0 vCPU-minutes."]}}